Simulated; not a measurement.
{"property": "how strain changes a hop's barrier", "host": "bcc W", "formula": "W", "defect": "vanadium on a site of W paired with a vacancy of W", "symbol": "V_W–v_W", "method": "Plane-wave PAW DFT, in a supercell of 128 sites with 4×4×4 k-points, Methfessel–Paxton smearing of 0.2 eV and the defect's own symmetry, at 0 K and without vibrations, dispersion or spin–orbit coupling. The starts are the lowest form and the highest saddle of the lowest path for long-range travel that a search with elastic bands had found in r²SCAN, without strain and with an older build. That path keeps the vacancy within 4.5 Å of the guest. PBEsol relaxed the atoms to 0.005 eV/Å without strain, and to 0.01 at each strain of the series. The saddle, to twice those forces, came from a minimum-mode search on 2×2×2 k-points that tested its curvature and order once but not its ends, and was mostly followed by relaxations across that mode and our own Newton steps along it. r²SCAN and RPBE each moved the atoms again, without strain. Each method has its own lattice and elastic constants, and its cutoff's middle is 390 eV in PBEsol, 450 eV in r²SCAN and 390 eV in RPBE. Each relaxed cell was searched for lower electronic states of that symmetry. A strained one starts from the unstrained structure and magnetic order, so another form may come lower under strain. Dipoles come from the stress less the perfect supercell's, averaged over the defect's own symmetry.", "known_error": "This kind missed its check against measurements. The main methods missed five measured migration volumes, all small and four of them in metals, by 93% of their mean size on average, and one in its sign. PBEsol came within 15% on average of ten activation volumes of diffusion in Cu, Ag, Au and Al, but those are mostly the vacancy's formation. Five interstitials' anisotropies at rest in bcc metals came within 4% on average, though four were measured only as one range. No compound or saddle's anisotropy was checked. The k-mesh suits the barrier and the migration volume, in which its error mostly cancels, but is coarse for each state's own relaxation volume and dipole. ", "definitions": "Strain and stress are positive in tension. The conventional cell's a lies along x and its b in the plane of x and y, and tensors are listed as xx, yy, zz, yz, xz and xy. The elastic dipole is minus the formation energy's slope in the strain, with the atoms' chemical potentials fixed. The relaxation volume is that energy's slope in the pressure, where 1 Å³ is 6.24 meV/GPa. It's the crystal's change of volume at a fixed number of sites. An atom's listed neighbours are only its nearest, and may leave out bonds that are over about a tenth longer. So these volumes and the series leave out the new site that a vacancy's atom may take elsewhere, which its formation volume and enthalpy would include. The barrier is the saddle's energy over the lowest form's, which needn't lie beside it, and leaves out the defect's formation. The migration dipole is the saddle's less the mean over the lowest form's orientations, and a positive migration volume means that pressure raises the barrier. Under biaxial strain the crystal is a film on the named plane with a free face, and under uniaxial stress a bar along the named direction with free sides, both by linear elasticity. Slopes are for the printed orientation under each equivalent plane or direction. The series takes at each sign the one that lowers the energy most, as if the defect could turn, and does so for the form and the saddle separately, so it gives the easiest copy of this hop, which needn't be enough for long-range travel. The barrier's slopes hold only while a strain splits the lowest form's orientations by less than kT.", "notes": ["Another form lay within 0.15 eV of the lowest, and could fall below it under strain.", "Another path's top lay within 0.15 eV of this saddle, and could come lower under strain."], "host_crystal": {"space_group": "Im-3m", "a_b_c_Å": {"PBEsol": [3.154, 3.154, 3.154], "r²SCAN": [3.169, 3.169, 3.169], "RPBE": [3.197, 3.197, 3.197]}, "volume_per_atom_Å3": {"PBEsol": 15.69, "r²SCAN": 15.91, "RPBE": 16.34}, "bulk_modulus_GPa": {"PBEsol": 322, "r²SCAN": 319, "RPBE": 293}, "elastic_constants_in_PBEsol_GPa": {"C11": 549, "C12": 209, "C44": 149}}, "lowest_form": {"structure_in_PBEsol": {"point_group_within_0.04_Å": "mm2", "in_words": "One V has 8 W at 2.71 to 2.72 Å, and lies on a site of W, which in the perfect crystal has 8 neighbours at a mean 2.73 Å. A site of W, which in the perfect crystal has 8 neighbours at a mean 2.73 Å, is empty, with 8 W at 2.70 to 2.71 Å from its middle.", "nearest_atoms_Å": ["V -1.57 -1.57 0.00", "W 3.13 0.01 -1.56", "W 0.01 3.13 -1.56", "W 3.13 0.01 1.56", "W 0.01 3.13 1.56", "W 0.00 0.00 -1.54", "W 3.14 3.14 1.56", "W 0.00 0.00 1.54", "W 3.14 3.14 -1.56", "W -3.14 -3.14 -1.56", "W -3.14 -3.14 1.56", "W -3.15 -0.01 -1.56", "W -0.01 -3.15 -1.56", "W -0.01 -3.15 1.56", "W -3.15 -0.01 1.56"]}, "Bader_charges_and_volumes_in_PBEsol": "V +0.75 e and 10.5 Å³", "elastic_dipole_eV": {"PBEsol": [-16.0, -16.0, -16.3, 0.0, 0.0, 0.2], "r²SCAN": [-15.7, -15.7, -16.1, 0.0, 0.0, 0.2], "RPBE": [-14.1, -14.1, -14.4, 0.0, 0.0, 0.2]}, "relaxation_volume_Å3": {"PBEsol": -8.0, "r²SCAN": -8.0, "RPBE": -7.8}}, "saddle": {"structure_in_PBEsol": {"point_group_within_0.04_Å": "m", "in_words": "One V has 8 W at 2.66 to 2.77 Å, and lies on a site of W, which in the perfect crystal has 8 neighbours at a mean 2.73 Å. A site of W, which in the perfect crystal has 8 neighbours at a mean 2.73 Å, is empty, with 1 W at 1.67 Å, 6 W at 2.65 to 2.75 Å and 1 V at 2.78 Å from its middle. The host's other largest moves are W by 1.07 Å.", "nearest_atoms_Å": ["V -0.80 -0.80 0.80", "W -0.18 -0.18 -1.73", "W -2.31 -2.31 -0.79", "W 2.32 -0.75 0.73", "W -0.75 2.32 0.73", "W 2.33 2.33 -2.36", "W -2.35 -2.35 2.35", "W 2.36 2.36 0.76", "W 0.79 -2.35 2.35", "W -2.35 0.79 2.35", "W 0.79 0.79 2.32", "W 2.38 -0.79 -2.39", "W -0.79 2.38 -2.39", "W -2.41 0.82 -0.76", "W 0.82 -2.41 -0.76"]}, "Bader_charges_and_volumes_in_PBEsol": "V +0.72 e and 10.8 Å³", "elastic_dipole_eV": {"PBEsol": [-14.9, -14.9, -15.3, -3.4, -3.4, -3.3], "r²SCAN": [-14.4, -14.4, -14.8, -3.4, -3.4, -3.4], "RPBE": [-12.8, -12.8, -13.1, -3.1, -3.1, -3.2]}, "relaxation_volume_Å3": {"PBEsol": -7.5, "r²SCAN": -7.3, "RPBE": -7.1}}, "hop": {"largest_moves_between_its_ends": "W by (1.5, 1.5, 1.6) Å", "barrier_eV": {"PBEsol": 1.83, "r²SCAN": 1.98, "RPBE": 1.77}, "migration_dipole_eV": {"PBEsol": [1.2, 1.2, 0.8, -3.4, -3.4, -3.3], "r²SCAN": [1.5, 1.5, 1.1, -3.4, -3.4, -3.4], "RPBE": [1.4, 1.4, 1.1, -3.1, -3.1, -3.2]}, "migration_volume_Å3": {"PBEsol": 0.5, "r²SCAN": 0.7, "RPBE": 0.7}, "slopes_of_the_barrier": {"meV_per_%_of_biaxial_strain": {"(1 1 0)": {"PBEsol": -71, "r²SCAN": -75, "RPBE": -70}, "(1 -1 0)": {"PBEsol": 50, "r²SCAN": 48, "RPBE": 44}, "(1 0 -1), (0 1 -1)": {"PBEsol": 48, "r²SCAN": 44, "RPBE": 41}, "(1 0 1), (0 1 1)": {"PBEsol": -75, "r²SCAN": -79, "RPBE": -73}}, "meV_per_%_of_strain_under_uniaxial_stress": {"[1 0 0], [0 1 0]": {"PBEsol": -6, "r²SCAN": -8, "RPBE": -7}, "[0 0 1]": {"PBEsol": -2, "r²SCAN": -3, "RPBE": -3}}}, "classical_rates_with_an_assumed_prefactor_of_1e13_per_s": {"at_400_°C": {"log10_of_hops_per_s": {"PBEsol": -0.7, "r²SCAN": -1.9, "RPBE": -0.3}, "factor_at_1_GPa_of_pressure": {"PBEsol": 0.94, "r²SCAN": 0.93, "RPBE": 0.93}, "range_of_the_methods_in_decades": 1.6}}}, "agreement_of_the_methods": "Each of the defect's volumes and slopes has 3 methods. Of the 8 that aren't close to zero, they agree on every sign, and their range is a median 9% of the largest size.", "series_in_PBEsol": {"hydrostatic_pressure": {"volume_change_%": [-1.5, 0.0, 1.5], "pressure_GPa": [5.0, 0.0, -4.67], "lowest_form": {"mean_distance_from_V_to_its_8_nearest_W_Å": [2.7, 2.714, 2.729], "mean_distance_from_an_empty_site_of_W_to_its_neighbours_Å": [2.686, 2.704, 2.722]}, "saddle": {"mean_distance_from_V_to_its_8_nearest_W_Å": [2.694, 2.709, 2.724], "mean_distance_from_an_empty_site_of_W_to_its_neighbours_Å": [2.562, 2.577, 2.593]}, "barrier_eV": [1.842, 1.826, 1.809]}, "biaxial_strain_on_(1 1 0)_unless_another_is_named": {"strain_%": [-2.0, -1.0, 0.0, 1.0, 2.0], "stress_GPa": [-12.59, -5.97, 0.0, 5.35, 10.14], "volume_change_per_unit_strain": 1.17, "lowest_form": {"plane": ["(1 1 0)", "(1 1 0)", null, "(1 -1 0)", "(1 -1 0)"], "mean_distance_from_V_to_its_8_nearest_W_Å": [2.69, 2.702, 2.714, 2.726, 2.737], "mean_distance_from_an_empty_site_of_W_to_its_neighbours_Å": [2.677, 2.691, 2.704, 2.718, 2.731]}, "saddle": {"plane": ["(1 -1 0)", "(1 -1 0)", null, "(1 0 1)", "(1 0 1)"], "mean_distance_from_V_to_its_8_nearest_W_Å": [2.686, 2.697, 2.709, 2.719, 2.729], "mean_distance_from_an_empty_site_of_W_to_its_neighbours_Å": [2.555, 2.566, 2.577, 2.589, 2.6]}, "barrier_eV": [1.712, 1.776, 1.826, 1.753, 1.682]}, "uniaxial_stress_along_[1 0 0]_unless_another_is_named": {"strain_%": [-1.0, 0.0, 1.0], "stress_GPa": [-4.45, 0.0, 4.21], "volume_change_per_unit_strain": 0.45, "lowest_form": {"direction": ["[0 0 1]", null, "[1 0 0]"], "mean_distance_from_V_to_its_8_nearest_W_Å": [2.71, 2.714, 2.718], "mean_distance_from_an_empty_site_of_W_to_its_neighbours_Å": [2.699, 2.704, 2.709]}, "saddle": {"direction": ["[0 0 1]", null, "[1 0 0]"], "mean_distance_from_V_to_its_8_nearest_W_Å": [2.703, 2.709, 2.713], "mean_distance_from_an_empty_site_of_W_to_its_neighbours_Å": [2.574, 2.577, 2.582]}, "barrier_eV": [1.823, 1.826, 1.814]}}, "run_times": ["PBEsol relaxation and search for lower states of the perfect supercell, in the DFT code (128 atoms): 61 s on 32 vCPUs (AMD EPYC).", "PBEsol relaxation and search for lower states, in the DFT code (127 atoms): 675 s on 32 vCPUs (Intel Xeon).", "PBEsol relaxations and searches for lower states under strain of the perfect supercell, in the DFT code, 6 runs (128 atoms): 158 to 885 s each on 32 vCPUs (AMD EPYC).", "PBEsol relaxations and searches for lower states under strain, in the DFT code, 3 runs (127 atoms): 1,087 to 4,195 s each on 32 vCPUs (AMD EPYC, Intel Xeon).", "PBEsol saddle search, in the DFT code (127 atoms): 2,341 s on 32 vCPUs (Intel Xeon).", "PBEsol saddle search and search for lower states, in the DFT code (127 atoms): 772 s on 32 vCPUs (AMD EPYC).", "PBEsol saddle searches and searches for lower states under strain, in the DFT code, in which at least one calculation stopped for want of memory, 3 runs (127 atoms): 833 to 1,399 s each on 32 vCPUs (AMD EPYC, Intel Xeon).", "PBEsol saddle searches and searches for lower states under strain, in the DFT code, 3 runs (127 atoms): 1,581 to 4,440 s each on 32 vCPUs (AMD EPYC, Intel Xeon).", "r²SCAN relaxation and search for lower states of the perfect supercell, in the DFT code (128 atoms): 78 s on 32 vCPUs (AMD EPYC).", "r²SCAN relaxation and search for lower states, in the DFT code (127 atoms): 1,180 s on 32 vCPUs (AMD EPYC 9755).", "r²SCAN saddle search and search for lower states, in the DFT code, in which at least one calculation stopped for want of memory (127 atoms): 2,067 s on 32 vCPUs (AMD EPYC 9755).", "r²SCAN saddle search and search for lower states, in the DFT code (127 atoms): 1,260 s on 32 vCPUs (AMD EPYC).", "RPBE relaxation and search for lower states of the perfect supercell, in the DFT code (128 atoms): 65 s on 32 vCPUs (AMD EPYC).", "RPBE relaxation and search for lower states, in the DFT code (127 atoms): 574 s on 32 vCPUs (AMD EPYC 9755).", "RPBE saddle search and search for lower states, in the DFT code (127 atoms): 1,367 s on 32 vCPUs (Intel Xeon)."]}